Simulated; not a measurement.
{"formula": "Tm3B5O12", "space_group": "Pmna", "property": "point defect", "of": {"defect": "interstitial Tm"}, "method": {"name": "r²SCAN supercell at one k-point, searched from several starting structures in PBEsol, relaxed in VASP, given its energies by single points in our DFT code, corrected for its size, and set against HSE06's band edges, with the 4f electrons of Tm held in the core, as many as Tm³⁺ has", "program": "VASP 6.6.1 for the supercells' structures, with our DFT code for their energies, our DFT code for the band edges and the permittivity, and pydefect 0.10.1 for the correction", "known_error": "This sort of defect wasn't checked systematically, but donors' levels deeper than 0.1 eV were 0.4 eV from measured ones on average, and anion vacancies' 0.6 eV; any level at which the 4f shell of Tm gains or loses an electron is missing, and so is any charge that needs one; formation energies were 0.5 eV off for Schottky and Frenkel pairs, nearly all in halides, and a like calculation of neutral oxygen vacancies was 0.8 eV off. All those tests but the oxygen vacancies' had VASP's energies for the supercells, and not our DFT code's. The cells weren't relaxed again in our DFT code, which would usually change the energies only slightly. A capture's relaxation and emission peak are more sensitive to that."}, "notes": ["Charges from +3 to −3 were calculated, in a supercell of 160 atoms whose images lie 9.1 Å apart. There, at one mean-value k-point, away from Γ, VASP relaxed 14 defect structures with PBEsol, and then, with r²SCAN, the best at each charge that the defect held. A relaxation stops, often at its first step in the second functional, once it is predicted to gain under 4 meV more in the first or 8 meV in the second, and that gain is counted. One that runs out of steps may have up to 50 meV left. The size correction (after Kumagai and Oba) uses a static permittivity of 9.5 to 9.9 by axis.", "Aligned by the mean electrostatic potential, HSE06's valence-band top lies 0.82 eV below r²SCAN's, and its conduction-band bottom 0.38 eV above r²SCAN's, whose gap is 5.97 eV with the supercell's settings. The 4f electrons of Tm are held in the core, so any band edge, level or trapping that they would bring is left out. Unless it is said below, a deep level stays put while those edges move, so its depth changes by that edge's shift.", "The remaining notes are on the crystal's structure and ground state.", "The measured crystal that matches it was made under high pressure, and may be only metastable at normal pressure.", "Tm is calculated as trivalent, with its 4f electrons held in the core, so their moment and levels are left out. Its PAW file is pslibrary's, regenerated with an added f projector that was set by agreement with VASP.", "The gap in r²SCAN is usually too narrow, but the 4f levels that are left out, above all Pr's and Tb's, can really lie inside a wide gap, and make the real one narrower still."], "caution": "Some of these results are doubtful; see the notes after them.", "values": {"host_band_gap_eV": 7.17, "stable_charges": [3, 2, 1, 0, -1], "transition_levels": [{"charges": "+3/+2", "above_valence_band_eV": 4.75, "below_conduction_band_eV": 2.42}, {"charges": "+2/+1", "above_valence_band_eV": 5.57, "below_conduction_band_eV": 1.6}, {"charges": "+1/0", "above_valence_band_eV": 5.84, "below_conduction_band_eV": 1.33}, {"charges": "0/-1", "above_valence_band_eV": 6.49, "below_conduction_band_eV": 0.68}], "formation_energy_with_fermi_level_at_valence_band_top_eV": {"+3": -6.1, "+2": -1.35, "+1": 4.21, "0": 10.05, "-1": 16.54, "-2": 23.75, "-3": 31.37}, "formation_energy_with_fermi_level_in_mid_gap_eV": 4.65, "growth_for_these_energies": {"favours_the_defect": "most", "chemical_potentials_from_elements_at_0_K_eV": {"Tm": -4.37}, "in_equilibrium_with": ["the phases into which the crystal would decompose, in its place", "solid TmBO₃ (structure by analogy)", "solid B₆O from the Materials Project"]}, "opposite_growth": {"chemical_potentials_from_elements_at_0_K_eV": {"Tm": -9.03}, "in_equilibrium_with": ["the phases into which the crystal would decompose, in its place", "O₂ gas at 1000 K and 1 bar", "solid TmB₃O₆ from the Materials Project"], "adds_to_formation_energy_eV": 4.66}, "unpaired_electrons_outside_4f_shells": {"+3": 0, "+2": 1, "+1": 2, "0": 3, "-1": 2}, "capture_of_a_carrier": {"charge_before": 2, "captures": "hole", "zero_phonon_line_eV": 4.75, "relaxation_energy_eV": 1.09, "mean_phonon_energy_meV": 76, "huang_rhys_factor": 14.3, "classical_barrier_to_nonradiative_capture_eV": 3.09, "emission_peak_if_radiative_eV": 3.66, "emission_width_at_300_K_eV": 0.71}}, "structure": {"cell": {"a": 12.738, "b": 4.569, "c": 12.42}, "sites": [["Tm", "4e", 0.1323, 0, 0], ["Tm", "8i", 0.1354, -0.0019, 0.3065], ["B", "4f", 0.3384, 0.5, 0], ["B", "4h", 0, 0.4567, 0.6263], ["B", "4h", 0, 0.4626, 0.8506], ["B", "8i", 0.2019, 0.4678, 0.1509], ["O", "4g", 0.25, 0.3402, 0.25], ["O", "4h", 0, 0.2417, 0.9301], ["O", "4h", 0, 0.2399, 0.3602], ["O", "4h", 0, 0.3034, 0.7386], ["O", "8i", 0.095, 0.3392, 0.1452], ["O", "8i", 0.0959, 0.3346, 0.5743], ["O", "8i", 0.2042, 0.2212, 0.8483], ["O", "8i", 0.2332, 0.3085, 0.4356]], "relaxed_in": "r²SCAN", "starting_structure": "a measured one from the Crystallography Open Database"}, "ground_state": {"method": "r²SCAN", "program": "our DFT code", "energy_above_hull_meV_per_atom": 5, "magnetic_order_without_4f_moments": "none"}, "notes_on_the_results": {"notes": ["The formation energies and levels are from single points in our DFT code with r²SCAN, at the same k-point, on the structures that VASP relaxed: the perfect cell's and the defect's at charges of +3, +2, +1, 0, −1, −2 and −3. The elements' energies are our DFT code's too, as the chemical potentials are. The structures, the spins, the orbitals that decide which states count and the relaxation that follows a capture are VASP's. So are r²SCAN's own gap and band edges above, and the energy by which the perfect crystal traps a carrier, which therefore compares only roughly with the energies here. Our DFT code holds the 4f electrons of Tm in the core too, with an f projector that was set by agreement with VASP.", "At a charge of +3, it has 6 O at 2.10 to 2.18 Å. At a charge of +2, with one unpaired electron and 58% of the atoms' spin on one Tm, it has 6 O at 2.15 to 2.23 Å. At a charge of +1, with two unpaired electrons and 50% of the atoms' spin on one Tm, it has 6 O at 2.19 to 2.26 Å. At a charge of 0, with three unpaired electrons and 47% of the atoms' spin on one Tm, it has 6 O at 2.23 to 2.28 Å. At a charge of −1, with two unpaired electrons and 49% of the atoms' spin on one Tm, it has 6 O at 2.25 to 2.30 Å.", "These energies put the crystal 5 meV per atom above its competing phases of other formulas, which is within the functional's error, so it is taken as level with them, which narrows the chemical potentials' range or fixes them. From its element at 0 K, whatever else that would form, it costs 4.37 eV less.", "At a charge of +2 the defect can capture a hole from the valence-band top, which frees 4.75 eV. The atoms then move, by 3.3 amu^½ Å in mass-weighted distance, and give 1.09 eV to phonons, so the emission peaks at 3.66 eV. Of that relaxation, 0.31 eV is the correction for the cell's size, mostly for the ions' polarisation beyond it. The motion and its forces are only those within the cell. By the forces that set off that motion, the phonons' mean energy is 76 meV, and so the Huang–Rhys factor is 14. That makes the band 0.68 eV wide at half its height in the cold, and 0.71 eV at 300 K. The two states' parabolas cross 3.1 eV up, which is the classical barrier to capture without light. Any error in HSE06's gap passes into these energies. Stiff modes rule the phonons' mean energy, so the Huang–Rhys factor is a lower bound. This isn't the light of a transition within Tm's own d or f shells, which wasn't calculated. The hole is taken from its band's edge, though by this method it first traps itself in this crystal, by 1.05 eV, which would lower the zero-phonon line by as much. In our tests in GaN, this method's emission peaks were 0.15 to 0.9 eV too low.", "O₂ is taken as no richer than at 1000 K and 1 bar, and all else is at 0 K. With the Fermi level less than 2.03 eV above the valence-band top its energy is below zero, so it would form until it had pushed the Fermi level back.", "The size correction reaches 1.8 eV, so the energy at a charge of +3 is less sure. Each charge's spin was chosen in PBEsol, at a k-point that splits degenerate levels, so a higher one may be the true one. Only its likeliest places were calculated, so a lower one may have been missed. Only the nearest neighbours are listed, so longer bonds may be left out. HSE06 often makes so wide a gap too narrow, by a few tenths of an eV or, in the widest, by over 2 eV, so levels may lie further from one edge or both than is given, and one just inside the true gap may be missed. The edges' error also passes into the formation energies of charged states, and of those with a shallow or localised carrier."]}, "run_times": {"this_property": ["Our DFT code, r²SCAN single point, 9 runs: from 53 s (80 atoms, 12 k-points) to 5.9 min (161 atoms, 1 k-point, spin-polarised, charged cell) on 16 vCPUs (Intel Xeon), summing to 23 min.", "Our DFT code, HSE06 single point with band energies (80 atoms, 8 k-points, bands at 2 k-points): 10 min on 32 vCPUs (Intel Xeon).", "Our DFT code, r²SCAN single point with band energies (80 atoms, 32 k-points, bands at 4 k-points): 40 s on 16 vCPUs (Intel Xeon).", "Our DFT code, r²SCAN DFPT Γ-point phonons, permittivity and Born charges with their ground state (80 atoms, 12 k-points): 76 min on 16 vCPUs (Intel Xeon).", "pydefect, finite-size charge corrections, 21 runs: 2 to 4 s each on 4 vCPUs, summing to 65 s.", "Its runs, timed or not, include those on the perfect crystal, and any on an element, but not those behind its hull of competing phases."]}}